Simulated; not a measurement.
{"formula": "Y2MgIrO6", "space_group": "R3", "property": "orbital make-up of the electronic states", "method": {"name": "r²SCAN, with Löwdin's projections of the states", "program": "our DFT code", "known_error": "In our tests on 61 crystals, our DFT code and VASP agreed within 0.05 eV on a centre and 1 point on a share nine times in ten, but another choice of orbitals often changes a share by 10 to 60% of itself, and typically moves a centre by 0.1 eV, or by 0.3 for an early metal's d and 0.7 for a metal's p."}, "notes": ["Our DFT code projects the states on free atoms' orbitals, made orthogonal by Löwdin's method, and our own script averages over energy, so counts and shares are approximate.", "A shell's centre is the mean energy of the middle 80% of its filled states, over all its element's atoms, and its marks are the means around their 10% and 90% points. Its count includes its share of the bonds, so a formally empty shell has one too.", "What a shell has below the lowest energy that is counted, as in the 2s bands of N, O and F, is left out, so its count can be short.", "Energies are from the valence-band top, and states are counted down to −12 eV. A shell may have gaps between its marks, so its centre is a mean and needn't be a level. Weight in a distant band can pull a mark far out, and the centre too.", "The shares of the highest filled and the lowest empty state are means over any states that are degenerate with them. Those within 0.3 eV can differ, since a flatter band nearby can outweigh that state.", "The rest of the states lies in shells that aren't named, such as most elements' outer s, or in no orbital, as between the atoms. Most metals' empty p shells aren't projected on, so their neighbours' counts and shares take in part of that weight.", "The d shell of Y is wide enough to take in part of the neighbours' states, so its weight in the filled states can be too high.", "These states are calculated without spin–orbit coupling, which would split Ir 5d, and could mix or swap the make-up of the band edges.", "The remaining notes are on the crystal's structure and ground state.", "The ground state's two gaps alone don't show whether spin–orbit coupling has inverted the bands.", "The magnetic orders were compared without spin–orbit coupling, which is strong on Ir, and can change which is lowest.", "r²SCAN can choose the wrong magnetic order, or give one to a crystal that really has none."], "caution": "The crystal's structure or ground state is in some doubt; see the notes after the results.", "values": {"filled_shells": {"Y 4d": {"electrons_per_atom": 1.2, "centre_eV": -4.4, "lower_mark_eV": -6.4, "upper_mark_eV": -2.0}, "Ir 5d": {"electrons_per_atom": 6.7, "centre_eV": -3.52, "lower_mark_eV": -6.6, "upper_mark_eV": -0.3}, "O 2p": {"electrons_per_atom": 5.0, "centre_eV": -3.93, "lower_mark_eV": -6.3, "upper_mark_eV": -2.0}}, "shares_within_0.3_eV_of_the_valence_band_top_percent": {"Ir 5d": 57, "O 2p": 38, "Y 4d": 3, "the rest": 2}, "shares_within_0.3_eV_of_the_conduction_band_bottom_percent": {"Ir 5d": 62, "O 2p": 32, "Y 4d": 3, "the rest": 2}, "shares_of_the_highest_filled_state_percent": {"Ir 5d": 54, "O 2p": 42, "Y 4d": 2, "the rest": 2}, "shares_of_the_lowest_empty_state_percent": {"Ir 5d": 66, "O 2p": 27, "Y 4d": 5, "the rest": 2}}, "structure": {"cell": {"a": 5.491, "c": 13.673}, "sites": [["Y", "3a", 0, 0, 0], ["Y", "3a", 0, 0, 0.4973], ["Mg", "3a", 0, 0, 0.2246], ["Ir", "3a", 0, 0, 0.718], ["O", "9b", 0.0675, 0.345, 0.7938], ["O", "9b", 0.0702, 0.7181, 0.2953]], "relaxed_in": "r²SCAN", "starting_structure": "a calculated one from the Alexandria database"}, "ground_state": {"method": "r²SCAN", "program": "our DFT code", "energy_above_hull_meV_per_atom": 95, "magnetic_order": "antiferromagnetic"}, "notes_on_the_results": {"notes": ["The remaining notes are on the crystal's structure and ground state.", "Another structure of this formula, one built by analogy with a form of Pr₂MgIrO₆, in space group P2_1/c, lies 63 meV per atom below the crystal.", "In its magnetic order, a distortion strains the crystal by up to 1.3% and shifts atoms by up to 0.04 Å, which is averaged out in the structure that is given.", "Without a U, the gap in r²SCAN of a compound with moments on an open d shell can be several times too narrow."]}, "run_times": {"this_property": ["Our DFT code, r²SCAN single point with density of states (20 atoms, 144 k-points, 1,008-point k-mesh for the density of states, spin-polarised): 7.5 min on 16 vCPUs (Intel Xeon)."]}}